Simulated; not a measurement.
{"formula": "CaTeO4", "space_group": "Pbcn", "property": "electric field gradients and quadrupole couplings", "method": {"name": "r²SCAN", "program": "dft", "known_error": "In our tests on 74 crystals, 83 quadrupole couplings of various elements lay typically 10% from the measured ones, and within 25% four times in five, though small ones can be far off."}, "notes": ["The gradients are for atoms at rest. Vzz is the tensor's principal value of largest size. A coupling is the size of eQVzz/h, for the isotope's tabulated quadrupole moment Q (Stone, IAEA, INDC(NDS)-0833, 2021). A site's number counts its element's sites in the structure's order.", "Spin–orbit coupling is left out, which can move the gradients at and beside Te. In our tests it moved some heavy elements' by next to nothing, and Bi's in Bi₂Se₃ by over half.", "The remaining notes are on the crystal's structure and ground state.", "The gap in r²SCAN is typically 20 to 30% too narrow, by our tests."], "caution": "Some of these results are doubtful; see the notes after them.", "structure": {"cell": {"a": 5.233, "b": 12.689, "c": 5.005}, "sites": [["Ca", "4c", 0, 0.1697, 0.25], ["Te", "4c", 0, 0.4278, 0.25], ["O", "8d", 0.2021, 0.4559, 0.572], ["O", "8d", 0.2198, 0.327, 0.1159]], "relaxed_in": "r²SCAN", "starting_structure": "a calculated one from the Materials Project"}, "values": {"sites": {"Ca": {"Vzz_1e21_V_per_m2": 2.39, "asymmetry": 0.85, "isotope": "43Ca", "quadrupole_coupling_size_MHz": 2.35, "highest_NQR_line_MHz": 0.465}, "Te": {"Vzz_1e21_V_per_m2": 9.44, "asymmetry": 0.72}, "O1": {"Vzz_1e21_V_per_m2": -11.0, "asymmetry": 0.87, "Vzz_axis": "at 89° to its shortest bond (to Te)", "isotope": "17O", "quadrupole_coupling_size_MHz": 6.81, "highest_NQR_line_MHz": 1.84}, "O2": {"Vzz_1e21_V_per_m2": 13.3, "asymmetry": 0.05, "Vzz_axis": "towards a neighbouring Te", "isotope": "17O", "quadrupole_coupling_size_MHz": 8.26, "highest_NQR_line_MHz": 2.48}}}, "ground_state": {"method": "r²SCAN", "program": "dft", "energy_above_hull_meV_per_atom": 0, "magnetic_order": "none"}, "notes_on_the_results": {"notes": ["By Löwdin's projections, O1's p orbital along the axis of Vzz holds 1.87 electrons, and the two across it 1.58 each on average; O2's p orbital along the axis of Vzz holds 1.46 electrons, and the two across it 1.81 each on average. These counts move charge from anions to cations, so they compare only between sites with like neighbours, and to about 0.03 electron. In our tests such counts followed large changes of a gradient, but not always those of about 10%.", "Where the asymmetry is near 1, Vzz's sign and axis say little.", "The remaining notes are on the crystal's structure and ground state.", "Learned potentials relaxed some other structures of this formula and put them higher, and DFT didn't calculate them, so one may still be lower."]}, "run_times": {"this_property": ["r²SCAN single point with electric field gradients (24 atoms, 120 k-points): 9 s on 16 vCPUs (AMD EPYC).", "r²SCAN single point (24 atoms, 120 k-points): 12 s on 16 vCPUs (AMD EPYC).", "Together these used 5.6 vCPU-minutes."]}}